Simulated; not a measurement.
{"formula": "(ClF)(Cl2)2", "space_group": "Cm", "property": "spin–orbit splittings at the band edges", "method": {"name": "r²SCAN with spin–orbit coupling", "program": "dft", "known_error": "In our tests on 11 semiconductors with no atom heavier than tellurium, r²SCAN's split-off energies were typically 5% under the measured ones (in Carrier and Wei, arXiv:cond-mat/0403409), while its gaps are usually too narrow, and its spin splittings have had only one test against measurement (Sakano et al., arXiv:1205.3005)."}, "notes": ["The bands, and so the gap, were made self-consistent with spin–orbit coupling, with no atom moved.", "Coordinates of k are in the reciprocal axes of the conventional cell.", "The remaining notes are on the crystal's structure and ground state.", "In a crystal of molecules, the gap in r²SCAN+rVV10 was typically 35 to 45% narrower than by G₀W₀ in our tests."], "structure": {"cell": {"a": 5.692, "b": 6.673, "c": 8.481, "beta": 104.45}, "sites": [["Cl", "2a", 0, 0, 0], ["Cl", "2a", 0.0063, 0, 0.4862], ["Cl", "2a", 0.2955, 0, 0.6773], ["Cl", "2a", 0.3388, 0, 0.2706], ["Cl", "2a", 0.6218, 0, 0.1628], ["F", "2a", 0.7916, 0, 0.8204]], "relaxed_in": "r²SCAN+rVV10", "starting_structure": "a calculated one from the Alexandria database"}, "values": {"r²SCAN_gap_without_the_coupling_eV": 2.67, "r²SCAN_gap_with_the_coupling_eV": 2.67, "valence_top_at": "near k = (0.77, 0, 0.06)", "conduction_bottom_at": "zone-boundary point k = (0, 0, 0.5)", "valence_spin_splitting_meV": 0, "conduction_spin_splitting_meV": 0, "conduction_spin_splitting_coefficient_α_eV_Å": "under 0.05"}, "ground_state": {"method": "r²SCAN+rVV10", "program": "dft", "energy_above_hull_meV_per_atom": 50, "magnetic_order": "none"}, "notes_on_the_results": {"notes": ["Without the coupling, neither edge is a threefold level that lies clear of the other bands, so no split-off energy is given.", "Spins at the valence edge: the band's two branches lie within 1 meV of each other. The edge is a valley away from the k-points at which time reversal makes them meet, so it has no linear coefficient.", "Spins at the conduction edge: the band's two branches lie within 1 meV of each other. Near the zone-boundary point k = (0, 0, 0.5) they have no splitting that is linear in k, or one with a coefficient under 0.05 eV Å. The fit gives about 0.027, which is too small to be resolved here."]}, "run_times": {"this_property": ["r²SCAN single point, 2 runs (6 atoms): 7 s (60 k-points) and 16 s (294 k-points) on 4 vCPUs (Intel Xeon).", "r²SCAN single point with band energies, 2 runs (6 atoms, 60 k-points): 9 s (bands at 27 k-points) and 19 s (bands at 119 k-points) on 4 vCPUs (Intel Xeon).", "r²SCAN+SOC single point with band energies (6 atoms, 60 k-points, with a search for the band edges over many further k-points): 27 s on 16 vCPUs (Intel Xeon).", "Together these used 11 vCPU-minutes."]}}